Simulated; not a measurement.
{"material": "Pnma GeSe(001) on I4/mmm Sr₄As₂O(001)", "family": "junctions of semiconductors and insulators", "design": {"substrate": "Sr4As2O", "film": "GeSe", "fit": 1}, "method": "One abrupt interface between two stoichiometric slabs in vacuum, at 0 K, with the film strained to the substrate. Indices are on the axes of each space group's standard setting. Each crystal was relaxed beforehand in r²SCAN+rVV10 in VASP. The learned potential PET-MAD ranked its faces and endings, and with D3 chose the arrangement, and but for magnetic metals and some other magnets set the film's thinning and inner displacements and each slab's far face, which DFT holds as they are. r²SCAN+rVV10 in our DFT code (PAW, 480 eV, dipole correction) relaxed up to 6 Å on each side of the interface, and the same atoms of each slab alone, for up to three pairs of endings. The values are those of the pair with the highest work of separation less the cost of its two cuts, which is the potential's less what the bare slabs gain in DFT. Band edges are those of the unstrained bulk crystals in HSE06, plus any spin–orbit shift from r²SCAN in VASP, lined up by the atoms' potentials in each slab's middle, and followed to the interface along any field there.", "check_against_measurements": {"summary": "The valence offsets were compared with published measurements on 103 pairs, whatever face was measured, and the conduction offsets on 40, many of them derived from measured gaps. They were 0.91 and 0.93 eV off (root mean square). Half of the valence offsets were within 0.38 eV, but 19 missed by over 1 eV, and the worst by 3.9 eV. Sorted afterwards, those with a face that is said to be made neutral by a partly filled plane, or with a warning of a field, did no better than predicting no change, and those with a gap of over 6 eV were about 1.2 eV off. The work and the dipole are unchecked. About a fifth of the library was added after this comparison: most of its magnets, ordered alloys and semimetals, every crystal of over 24 atoms, and those with Pr, Nd or a noble gas.", "properties": {"valence offset": {"bar": "missed, with a mean error in a change of 0.92 eV, against a bar of 0.35 and 1.76 for predicting no change", "least_change_taken_as_resolved": "0.95 eV"}, "conduction offset": {"bar": "missed, with a mean error in a change of 0.70 eV, against a bar of 0.35 and 1.42 for predicting no change", "least_change_taken_as_resolved": "0.95 eV"}}}, "known_limit": "Our DFT code often warns that a k-mesh, which is shifted off Γ, lacks the crystal's symmetry. For 107 bulk crystals with that warning, the HSE06 gaps were within 0.1 eV of VASP's. Its effect on the slabs is untested.", "warnings": ["Nothing tests how far the two crystals would react in time, or whether this interface could be grown. Other faces, endings or oxygen contents can give very different values."], "caution": "Some of these results are doubtful; see the notes after them.", "substrate": {"formula": "Sr4As2O", "space_group": "I4/mmm", "lattice_lengths_A": [4.839, 4.839, 16.302], "face": "(001)", "cells_in_the_ending": 1, "outer_planes_before_relaxing": "Sr, As at 0.6 Å, Sr₂O at 2.8 Å", "on_the_relaxed_bare_face": "each element's outermost atom lies at a depth of 0.0 Å for Sr, 0.5 Å for As and 2.6 Å for O", "hse06_gap_eV": 1.75, "r2scan_rvv10_gap_without_spin_orbit_coupling_eV": 1.52, "spin_orbit_coupling_included": true, "bare_ionisation_energy_eV": 3.72, "bare_electron_affinity_eV": 1.97}, "film": {"formula": "GeSe", "space_group": "Pnma", "lattice_lengths_A": [10.904, 3.785, 4.571], "face": "(001)", "cells_in_the_ending": 1, "outer_planes_before_relaxing": "Ge, Se₂ at 1.8 Å, Ge at 2.3 Å", "on_the_relaxed_bare_face": "each element's outermost atom lies at a depth of 0.0 Å for Ge and 1.3 Å for Se", "note": "The lattice lengths are the unstrained crystal's, and the bare levels the strained film's.", "hse06_gap_eV": 1.33, "r2scan_rvv10_gap_without_spin_orbit_coupling_eV": 1.04, "spin_orbit_coupling_included": true, "bare_ionisation_energy_eV": 4.87, "bare_electron_affinity_eV": 3.54}, "fit": "3 cells of GeSe(001) on 5 of Sr₄As₂O(001), with [010] along [2-10], in 117.1 Å² and 225 atoms; the film is strained by −0.8% and −4.7% in the plane and +3.9% along its normal", "values": {"valence_offset_eV": -0.33, "conduction_offset_eV": -0.75, "work_of_separation_J_per_m2": 0.83, "shortest_distance_across_A": 2.38, "interface_dipole_eV": 0.82, "alignment": "staggered (type II), with the lower conduction edge in GeSe and the higher valence edge in Sr₄As₂O"}, "standard_errors": {}, "definitions": {"valence_offset_eV": "The film's valence edge less the substrate's.", "conduction_offset_eV": "The film's conduction edge less the substrate's.", "work_of_separation_J_per_m2": "The energy to part the interface into two relaxed slabs, with the film still strained.", "shortest_distance_across_A": "The shortest distance between an atom of the substrate and one of the film.", "interface_dipole_eV": "How far joining raises the film's levels against the substrate's, from where a common vacuum level puts them."}, "search": ["the learned potential PET-MAD, with D3's dispersion, relaxed 32 placings, and has a work of separation of 0.85 J/m² for this one", "Sr₄As₂O ends, before relaxing and in one cell of its face, in Sr, As at 0.6 Å, Sr₂O at 2.8 Å", "GeSe ends, before relaxing and in one cell of its face, in Ge, Se₂ at 1.8 Å, Ge at 2.3 Å"], "other_endings": [], "bonding": "shortest distance across 2.38 Å (Ge–As, the film's atom first); contacts within 1.17 times their covalent radii and 0.7 Å of both atoms' shortest: Ge–As 3.4 per nm² at 2.38–2.68 Å, Se–Sr 7.7 per nm² at 2.95–3.49 Å, Ge–Sr 3.4 per nm² at 3.06–3.64 Å", "structure": {"cell_A": [[4.839, 9.678, 0.0], [-9.678, 4.839, 0.0], [0.0, 0.0, 60.48]], "symbols": "Sr As Sr Sr O As Sr Sr As Sr Sr O As Sr Sr As Sr Sr O As Sr Sr As Sr Sr O As Sr Sr As Sr Sr O As Sr Sr As Sr Sr O As Sr Sr As Sr Sr O As Sr Sr As Sr Sr O As Sr Sr As Sr Sr O As Sr Sr As Sr Sr O As Sr Sr As Sr Sr O As Sr Sr As Sr Sr O As Sr Sr As Sr Sr O As Sr Sr As Sr Sr O As Sr Sr As Sr Sr O As Sr Ge Se Se Ge Ge Se Se Ge Ge Se Se Ge Ge Se Se Ge Ge Se Se Ge Ge Se Se Ge Ge Se Se Ge Ge Se Se Ge Ge Se Se Ge Ge Se Se Ge Ge Se Se Ge Ge Se Se Ge Ge Se Se Ge Ge Se Se Ge Ge Se Se Ge Ge Se Se Ge Ge Se Se Ge Ge Se Se Ge Ge Se Se Ge Ge Se Se Ge Ge Se Se Ge Ge Se Se Ge Ge Se Se Ge Ge Se Se Ge Ge Se Se Ge Ge Se Se Ge Ge Se Se Ge Ge Se Se Ge Ge Se Se Ge Ge Se Se Ge", "substrate_atoms": 105, "positions_from_the_learned_potential_A": [[-4.84, 4.85, 6.5], [-2.42, 7.25, 7.04], [-2.42, 4.84, 9.23], [-4.84, 7.26, 9.24], [-4.84, 4.84, 9.11], [-2.42, 7.26, 11.49], [-0.0, 9.68, 12.1], [-2.42, 7.26, 14.6], [-4.84, 4.84, 15.21], [-4.84, 7.26, 17.43], [-2.42, 4.84, 17.43], [-2.42, 7.26, 17.43], [-4.84, 4.84, 19.64], [-2.42, 7.26, 20.25], [-4.84, 4.84, 22.75], [-2.42, 7.26, 23.36], [-2.46, 4.91, 25.52], [-4.74, 7.29, 25.63], [-4.85, 4.86, 25.21], [-2.46, 7.66, 27.78], [-0.33, 10.04, 29.1], [-4.84, 9.68, 6.5], [-2.42, 12.09, 7.04], [-2.42, 9.68, 9.23], [-4.84, 12.1, 9.24], [-4.84, 9.68, 9.11], [-2.42, 12.1, 11.49], [-4.84, 4.84, 12.1], [-2.42, 12.1, 14.6], [-4.84, 9.68, 15.21], [-4.84, 12.1, 17.43], [-2.42, 9.68, 17.43], [-2.42, 12.1, 17.43], [-4.84, 9.68, 19.64], [-2.42, 12.1, 20.25], [-4.84, 9.68, 22.75], [-2.42, 12.1, 23.36], [-2.39, 9.73, 25.53], [-4.83, 12.03, 25.62], [-4.82, 9.67, 25.17], [-2.38, 12.11, 27.83], [-5.38, 4.69, 29.27], [0.0, 0.01, 6.5], [-7.26, 7.25, 7.04], [-7.26, 4.84, 9.23], [-0.0, 2.42, 9.24], [-4.84, 14.52, 9.11], [-7.26, 7.26, 11.49], [-4.84, 9.68, 12.1], [-7.26, 7.26, 14.6], [0.0, 0.0, 15.21], [0.0, 2.42, 17.43], [-7.26, 4.84, 17.43], [-7.26, 7.26, 17.43], [0.0, 0.0, 19.64], [-7.26, 7.26, 20.25], [-9.68, 4.84, 22.75], [-7.26, 7.26, 23.36], [-7.25, 4.86, 25.51], [-0.07, 2.49, 25.82], [4.79, 9.67, 25.93], [-7.03, 7.02, 27.69], [-4.38, 9.83, 29.08], [0.0, 4.85, 6.5], [2.42, 7.25, 7.04], [2.42, 4.84, 9.23], [-0.0, 7.26, 9.24], [-0.0, 4.84, 9.11], [2.42, 7.26, 11.49], [4.84, 9.68, 12.1], [2.42, 7.26, 14.6], [0.0, 4.84, 15.21], [0.0, 7.26, 17.43], [2.42, 4.84, 17.43], [2.42, 7.26, 17.43], [0.0, 4.84, 19.64], [2.42, 7.26, 20.25], [0.0, 4.84, 22.75], [2.42, 7.26, 23.36], [-7.24, 9.53, 25.39], [0.02, 7.25, 25.64], [-0.03, 4.84, 25.28], [2.64, 6.32, 27.82], [-9.3, 4.7, 28.54], [0.0, 9.68, 6.5], [-2.42, 2.41, 7.04], [2.42, 9.68, 9.23], [-0.0, 12.1, 9.24], [-0.0, 9.68, 9.11], [-2.42, 2.42, 11.49], [-0.0, 4.84, 12.1], [-2.42, 2.42, 14.6], [0.0, 9.68, 15.21], [0.0, 12.1, 17.43], [2.42, 9.68, 17.43], [-2.42, 2.42, 17.43], [0.0, 9.68, 19.64], [-2.42, 2.42, 20.25], [0.0, 9.68, 22.75], [-2.42, 2.42, 23.36], [2.38, 9.75, 25.64], [-4.89, 2.47, 25.61], [0.04, 9.69, 25.3], [-2.81, 2.81, 27.9], [-1.05, 5.44, 29.06], [-5.91, 4.42, 53.98], [-6.02, 6.49, 52.58], [-3.91, 3.42, 52.67], [1.36, 2.8, 52.06], [-3.49, 5.23, 50.96], [-8.83, 5.88, 50.35], [-1.26, 4.11, 50.28], [-6.58, 4.75, 49.69], [-1.8, 2.36, 48.55], [-6.06, 6.51, 47.96], [-4.0, 3.47, 47.82], [-8.28, 7.63, 47.32], [-3.44, 5.21, 46.08], [-8.84, 5.89, 45.58], [-1.22, 4.08, 45.45], [-6.62, 4.77, 44.95], [-1.79, 2.34, 43.71], [-6.06, 6.51, 43.21], [-4.0, 3.47, 43.08], [-8.28, 7.63, 42.58], [-3.44, 5.21, 41.33], [-8.84, 5.89, 40.84], [-1.22, 4.08, 40.7], [-6.62, 4.77, 40.21], [-1.79, 2.34, 38.96], [-6.06, 6.51, 38.47], [-4.0, 3.47, 38.33], [-8.28, 7.63, 37.83], [-3.44, 5.21, 36.59], [-8.84, 5.89, 36.09], [-1.2, 4.09, 35.87], [-6.62, 4.78, 35.5], [-1.76, 2.3, 34.15], [-5.87, 6.48, 33.77], [-3.99, 3.53, 33.69], [-7.94, 7.44, 32.7], [-3.21, 5.01, 31.87], [-7.9, 5.46, 31.17], [-1.04, 3.89, 31.52], [-1.51, 2.01, 29.9], [-2.68, 10.87, 53.98], [-2.8, 12.94, 52.58], [-0.68, 9.87, 52.67], [4.58, 9.26, 52.06], [-0.26, 11.68, 50.96], [-5.6, 12.33, 50.35], [1.97, 10.56, 50.28], [-3.35, 11.2, 49.69], [1.43, 8.81, 48.55], [-2.83, 12.96, 47.96], [-0.78, 9.92, 47.82], [-5.05, 14.08, 47.32], [-0.22, 11.66, 46.08], [-5.62, 12.34, 45.58], [2.0, 10.53, 45.45], [-3.39, 11.22, 44.95], [1.44, 8.79, 43.71], [-2.83, 12.96, 43.21], [-0.78, 9.92, 43.08], [-5.05, 14.08, 42.58], [-0.22, 11.66, 41.33], [-5.62, 12.34, 40.84], [2.0, 10.53, 40.7], [-3.39, 11.22, 40.21], [1.44, 8.79, 38.96], [-2.83, 12.96, 38.47], [-0.78, 9.92, 38.33], [-5.05, 14.08, 37.83], [-0.22, 11.66, 36.59], [-5.62, 12.34, 36.09], [1.99, 10.51, 35.93], [-3.4, 11.21, 35.54], [1.42, 8.8, 34.2], [-2.79, 12.88, 33.79], [-0.84, 9.99, 33.65], [-4.75, 14.12, 32.75], [-0.27, 11.8, 32.01], [-5.35, 12.34, 30.97], [1.75, 10.54, 31.37], [2.33, 8.13, 29.36], [-4.3, 7.65, 53.98], [-4.41, 9.72, 52.58], [-2.3, 6.65, 52.67], [2.97, 6.03, 52.06], [-1.87, 8.45, 50.96], [-7.22, 9.1, 50.35], [0.36, 7.34, 50.28], [-4.96, 7.98, 49.69], [-0.18, 5.59, 48.55], [-4.45, 9.73, 47.96], [-2.39, 6.7, 47.82], [-6.67, 10.85, 47.32], [-1.83, 8.43, 46.08], [-7.23, 9.12, 45.58], [0.39, 7.31, 45.45], [-5.01, 7.99, 44.95], [-0.18, 5.57, 43.71], [-4.45, 9.73, 43.21], [-2.39, 6.7, 43.08], [-6.67, 10.85, 42.58], [-1.83, 8.43, 41.33], [-7.23, 9.12, 40.84], [0.39, 7.31, 40.7], [-5.01, 7.99, 40.21], [-0.18, 5.57, 38.96], [-4.45, 9.73, 38.47], [-2.39, 6.7, 38.33], [-6.67, 10.85, 37.83], [-1.83, 8.43, 36.59], [-7.23, 9.12, 36.09], [0.4, 7.31, 35.94], [-4.97, 8.01, 35.52], [-0.09, 5.59, 34.22], [-4.52, 9.78, 33.75], [-2.37, 6.69, 33.48], [2.4, 6.32, 32.3], [-2.61, 8.89, 32.3], [-6.69, 8.96, 31.03], [0.55, 7.28, 30.84], [1.67, 4.05, 28.87]], "relaxed_positions_A": [[-4.84, 4.85, 6.5], [-2.42, 7.25, 7.04], [-2.42, 4.84, 9.23], [-4.84, 7.26, 9.24], [-4.84, 4.84, 9.11], [-2.42, 7.26, 11.49], [0.0, 9.68, 12.1], [-2.42, 7.26, 14.6], [-4.84, 4.84, 15.21], [-4.84, 7.26, 17.43], [-2.42, 4.84, 17.43], [-2.42, 7.26, 17.43], [-4.84, 4.84, 19.64], [-2.42, 7.26, 20.25], [-4.84, 4.84, 22.75], [-2.42, 7.26, 23.36], [-2.46, 4.9, 25.5], [-4.73, 7.28, 25.61], [-4.85, 4.86, 25.21], [-2.42, 7.68, 27.79], [-0.33, 10.01, 29.02], [-4.84, 9.68, 6.5], [-2.42, 12.09, 7.04], [-2.42, 9.68, 9.23], [-4.84, 12.1, 9.24], [-4.84, 9.68, 9.11], [-2.42, 12.1, 11.49], [-4.84, 4.84, 12.1], [-2.42, 12.1, 14.6], [-4.84, 9.68, 15.21], [-4.84, 12.1, 17.43], [-2.42, 9.68, 17.43], [-2.42, 12.1, 17.43], [-4.84, 9.68, 19.64], [-2.42, 12.1, 20.25], [-4.84, 9.68, 22.75], [-2.42, 12.1, 23.36], [-2.39, 9.72, 25.5], [-4.83, 12.03, 25.6], [-4.83, 9.67, 25.2], [-2.4, 12.1, 27.83], [-5.38, 4.65, 29.2], [0.0, 0.01, 6.5], [-7.26, 7.25, 7.04], [-7.26, 4.84, 9.23], [-0.0, 2.42, 9.24], [-4.84, 14.52, 9.11], [-7.26, 7.26, 11.49], [-4.84, 9.68, 12.1], [-7.26, 7.26, 14.6], [0.0, 0.0, 15.21], [0.0, 2.42, 17.43], [-7.26, 4.84, 17.43], [-7.26, 7.26, 17.43], [0.0, 0.0, 19.64], [-7.26, 7.26, 20.25], [-9.68, 4.84, 22.75], [-7.26, 7.26, 23.36], [-7.24, 4.86, 25.48], [-0.05, 2.49, 25.8], [4.79, 9.67, 25.96], [-7.02, 7.01, 27.7], [-4.4, 9.78, 29.01], [0.0, 4.85, 6.5], [2.42, 7.25, 7.04], [2.42, 4.84, 9.23], [-0.0, 7.26, 9.24], [-0.0, 4.84, 9.11], [2.42, 7.26, 11.49], [4.84, 9.68, 12.1], [2.42, 7.26, 14.6], [0.0, 4.84, 15.21], [0.0, 7.26, 17.43], [2.42, 4.84, 17.43], [2.42, 7.26, 17.43], [0.0, 4.84, 19.64], [2.42, 7.26, 20.25], [0.0, 4.84, 22.75], [2.42, 7.26, 23.36], [-7.25, 9.54, 25.38], [0.0, 7.25, 25.61], [-0.03, 4.84, 25.29], [2.57, 6.28, 27.86], [-9.31, 4.69, 28.51], [0.0, 9.68, 6.5], [-2.42, 2.41, 7.04], [2.42, 9.68, 9.23], [-0.0, 12.1, 9.24], [-0.0, 9.68, 9.11], [-2.42, 2.42, 11.49], [0.0, 4.84, 12.1], [-2.42, 2.42, 14.6], [0.0, 9.68, 15.21], [0.0, 12.1, 17.43], [2.42, 9.68, 17.43], [-2.42, 2.42, 17.43], [0.0, 9.68, 19.64], [-2.42, 2.42, 20.25], [0.0, 9.68, 22.75], [-2.42, 2.42, 23.36], [2.39, 9.75, 25.6], [-4.89, 2.46, 25.59], [0.04, 9.69, 25.32], [-2.82, 2.84, 27.93], [-1.0, 5.45, 29.04], [-5.89, 4.43, 53.94], [-6.0, 6.5, 52.55], [-3.89, 3.43, 52.64], [1.37, 2.81, 52.02], [-3.47, 5.23, 50.93], [-8.81, 5.89, 50.32], [-1.24, 4.12, 50.24], [-6.56, 4.76, 49.66], [-1.78, 2.37, 48.52], [-6.04, 6.51, 47.93], [-3.99, 3.48, 47.79], [-8.26, 7.63, 47.29], [-3.42, 5.21, 46.05], [-8.82, 5.9, 45.55], [-1.21, 4.09, 45.41], [-6.6, 4.77, 44.92], [-1.77, 2.35, 43.67], [-6.04, 6.51, 43.18], [-3.99, 3.48, 43.04], [-8.26, 7.63, 42.55], [-3.42, 5.21, 41.3], [-8.82, 5.9, 40.8], [-1.21, 4.09, 40.67], [-6.6, 4.77, 40.17], [-1.77, 2.35, 38.93], [-6.04, 6.51, 38.43], [-3.99, 3.48, 38.3], [-8.26, 7.63, 37.8], [-3.42, 5.21, 36.55], [-8.82, 5.9, 36.06], [-1.19, 4.1, 35.84], [-6.62, 4.78, 35.43], [-1.75, 2.3, 34.12], [-5.91, 6.51, 33.74], [-3.99, 3.54, 33.73], [-8.01, 7.44, 32.66], [-3.23, 5.03, 31.88], [-7.89, 5.46, 31.15], [-1.06, 3.89, 31.53], [-1.56, 2.01, 29.9], [-2.66, 10.88, 53.94], [-2.78, 12.95, 52.55], [-0.66, 9.88, 52.64], [4.6, 9.26, 52.02], [-0.24, 11.69, 50.93], [-5.58, 12.34, 50.32], [1.99, 10.57, 50.24], [-3.33, 11.21, 49.66], [1.45, 8.82, 48.52], [-2.81, 12.96, 47.93], [-0.76, 9.93, 47.79], [-5.04, 14.08, 47.29], [-0.2, 11.67, 46.05], [-5.6, 12.35, 45.55], [2.02, 10.54, 45.41], [-3.38, 11.22, 44.92], [1.46, 8.8, 43.67], [-2.81, 12.96, 43.18], [-0.76, 9.93, 43.04], [-5.04, 14.08, 42.55], [-0.2, 11.67, 41.3], [-5.6, 12.35, 40.8], [2.02, 10.54, 40.67], [-3.38, 11.22, 40.17], [1.46, 8.8, 38.93], [-2.81, 12.96, 38.43], [-0.76, 9.93, 38.3], [-5.04, 14.08, 37.8], [-0.2, 11.67, 36.55], [-5.6, 12.35, 36.06], [2.01, 10.53, 35.92], [-3.37, 11.22, 35.52], [1.44, 8.82, 34.16], [-2.84, 12.91, 33.74], [-0.84, 10.03, 33.72], [-4.79, 14.14, 32.66], [-0.28, 11.81, 32.02], [-5.34, 12.28, 30.96], [1.71, 10.53, 31.38], [2.31, 8.08, 29.4], [-4.28, 7.65, 53.94], [-4.39, 9.72, 52.55], [-2.28, 6.65, 52.64], [2.99, 6.04, 52.02], [-1.86, 8.46, 50.93], [-7.2, 9.11, 50.32], [0.38, 7.34, 50.24], [-4.95, 7.98, 49.66], [-0.16, 5.59, 48.52], [-4.43, 9.74, 47.93], [-2.37, 6.7, 47.79], [-6.65, 10.86, 47.29], [-1.81, 8.44, 46.05], [-7.21, 9.12, 45.55], [0.41, 7.31, 45.41], [-4.99, 8.0, 44.92], [-0.16, 5.57, 43.67], [-4.43, 9.74, 43.18], [-2.37, 6.7, 43.04], [-6.65, 10.86, 42.55], [-1.81, 8.44, 41.3], [-7.21, 9.12, 40.8], [0.41, 7.31, 40.67], [-4.99, 8.0, 40.17], [-0.16, 5.57, 38.93], [-4.43, 9.74, 38.43], [-2.37, 6.7, 38.3], [-6.65, 10.86, 37.8], [-1.81, 8.44, 36.55], [-7.21, 9.12, 36.06], [0.41, 7.32, 35.91], [-4.96, 8.01, 35.5], [-0.1, 5.62, 34.16], [-4.49, 9.79, 33.75], [-2.4, 6.71, 33.53], [2.45, 6.27, 32.36], [-2.53, 8.88, 32.31], [-6.65, 8.93, 31.07], [0.57, 7.24, 30.95], [1.67, 3.98, 28.91]], "largest_force_eV_per_A": 0.038}, "notes_on_the_results": {"warnings": ["The joined cell has rearranged, moving an atom of Sr in Sr₄As₂O by 1.3 Å and an atom of Ge in GeSe by 2.5 Å, and another search could end elsewhere.", "The crystals have begun to react or mix, and the values include that. These atoms have lost at least half of their shortest bonds to their own crystal, and are bonded to the other: 4 Sr of Sr₄As₂O (from O to Se) and 1 Ge of GeSe (from Se to As).", "The calculated cell of GeSe differs in shape from its measured one by over 5%, so the fit and the strains may not be the real crystal's."]}, "run_times": ["structure search with the learned potential PET-MAD and D3 (225 atoms): 762 s on 16 vCPUs (AMD EPYC).", "r²SCAN+rVV10 potentials and edges of a bulk crystal in our DFT code, 2 runs (7 to 8 atoms): 7 to 9 s each on 16 vCPUs (AMD EPYC, Intel Xeon).", "HSE06 band edges of a bulk crystal in our DFT code, 2 runs (7 to 8 atoms): 8 to 10 s each on 16 vCPUs (AMD EPYC).", "r²SCAN+rVV10 relaxation of a slab in our DFT code, 3 runs (105 to 225 atoms): 183 to 2,203 s each on 16 vCPUs (AMD EPYC).", "r²SCAN+rVV10 single point of a slab in our DFT code, 3 runs (105 to 225 atoms): 84 to 576 s each on 16 vCPUs (AMD EPYC, Intel Xeon)."]}